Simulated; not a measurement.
{"material": "amorphous SiO₂/largely crystalline HfO₂ with an oxide layer of 50% Al and 50% Mg, at 3.6×10¹⁴ cations/cm²", "family": "thinner and thicker dipole layers between amorphous silica and largely crystalline hafnia", "design": {"dopant": "Mg", "codopant": "Al", "share": 50, "cations": 4}, "added_cations_1e14_per_cm2": {"Al": 1.81, "Mg": 1.81}, "method": "Learned potentials made this structure. NEP89 quenched the two films, and PET-MAD relaxed them, and then, with every mass set to 25 u, melted the middle of the stack at 5000 K, held it at 3200 K for 4.5 ps, cooled it to 1400 K in 9 ps and then to 100 K, and relaxed it. r²SCAN at 500 eV (PAW, Γ point, dipole correction) then relaxed it for up to 12 steps, towards 0.12 eV/Å. Atoms tagged 0 stayed where the potentials put them, and those tagged 2 moved as one body. The undoped stacks' and crystalline oxides' values were calculated beforehand in the DFT code, with the same PAW files. A threshold shift is the vacuum step of a blank, which is the same stack with a layer of HfO₂, less this stack's. The blank's layer has as many cations as this one. What HSE06 adds to the blank is taken from a blank with eight. No cell was tested for whether bonds still join the silica to the hafnia.", "check_against_measurements": "At this dose the method failed its check. With La, Al and Y, mean shifts from the blank were 0.165 V off, where predicting no shift gives 0.166, though the three came out in the measured order. From the stack with no layer, which wasn't the check's zero, they were 0.05 V off. The measured values were interpolated or scaled from other doses, and the other elements and quantities are unchecked at this one. Measured with Al alone, in other stacks: +40 mV for each 10¹⁴/cm² (Suarez-Segovia et al., IEEE Electron Device Letters), and +0.12 V for 0.56 nm of its oxide (Zheng et al., IEEE Transactions on Electron Devices, 2022). Measured with Mg alone, in other stacks: −0.2 V (Ritzenthaler et al., ICICDT 2015) and −0.5 V (Sato et al., VLSI Symposium 2008), both at unknown doses.", "limits": "There is no silicon channel, gate metal or fixed charge, and the layer was put at the interface by hand. The potentials have no explicit long-range electrostatics. PET-MAD's energies favour large dipoles more than r²SCAN's do, so it probably exaggerates differences between layers. The slab's free faces can set its gap. The melt's height is fixed by an assumed volume for each oxide, which the added thickness mostly repeats.", "note": "This is one small glass. Its step scatters from glass to glass by 0.6 to 1.2 V, depending on the layer, so only the mean of many is a prediction. A state's shares are as the DFT code divides it among the atoms, and another division would give other shares.", "zero_of_the_shifts": "The blank only adds HfO₂ to HfO₂, which should shift nothing, yet its vacuum step lies 0.21 ± 0.05 V from that of the stack with no layer, for an unknown cause. So the zero of these shifts is unsure by about that much, and those from the blank were mostly more negative than the measured ones. This layer's mean shift is negative from the blank and positive from the stack with no layer, so the calculation doesn't show which way it moves a threshold.", "threshold_shift_of_all_cells_V": {"mean": -0.054, "standard_error": 0.075, "cells": 126, "mean_from_the_stack_with_no_layer": 0.156}, "r2SCAN": {"vacuum_step_hafnia_less_silica_eV": -1.206, "slab_gap_eV": 4.313, "highest_filled_state_shares": {"O": 0.93, "Si": 0.0, "Hf": 0.05, "Al": 0.0, "Mg": 0.01}, "lowest_empty_state_shares": {"O": 0.38, "Si": 0.0, "Hf": 0.61, "Al": 0.01, "Mg": 0.0}, "threshold_shift_V": 0.915, "largest_force_left_eV_per_angstrom": 0.133, "dopants": {"Al": {"effective_coordination_number": 3.89, "oxygen_bond_angstrom": 1.786, "share_of_its_oxygens_on_Si": 0.25, "share_of_its_oxygens_on_Hf": 0.75}, "Mg": {"effective_coordination_number": 4.19, "oxygen_bond_angstrom": 2.03, "share_of_its_oxygens_on_Si": 0.38, "share_of_its_oxygens_on_Hf": 0.62}}, "Si_O_Si_bridges": 45, "oxygens_on_one_Si": 6, "O_O_bonds": 0}, "structure_from_the_learned_potentials": {"cell_angstrom": [10.5, 10.5, 27.0], "elements": "O O O O Si O O Si O Si O Si O O O O O Si Si O O Si Si Si O Si O O O Si O O O Si Si O O O Si O Si O O Si O Si O O Si O O O O O Si O O O O O O Si O Si Si O O O Si O O Si O O Hf O O O O O Hf O Hf Hf O O O Hf Hf O Hf Hf O O Hf Hf O O O O O O O O O Hf O O Hf Hf O O O O O O O Hf O O O Hf Hf Hf O Hf Hf O O O Hf O O O Hf O O O Hf O Hf O Hf O Al O O O O Mg Al Mg O", "tags": "111010101100111010101010011111110101000001110000000000011001110011110001112212122212112122222111111122121221212212112121112111222212211221112122111111111", "positions_angstrom": [[4.52, 6.457, 12.568], [7.925, 7.979, 9.834], [9.748, 2.285, 11.911], [5.884, 2.443, 5.415], [0.688, 1.734, 11.449], [0.564, 1.267, 5.33], [7.494, 0.789, 11.621], [8.22, 1.629, 8.215], [9.063, 5.866, 8.824], [4.418, 5.705, 11.154], [4.979, 0.571, 7.181], [3.121, 4.092, 7.598], [5.474, 9.898, 12.331], [0.729, 9.216, 9.936], [5.377, 4.42, 11.042], [8.508, 2.124, 5.176], [9.5, 6.332, 11.266], [9.2, 8.319, 5.793], [1.524, 8.202, 8.941], [8.0, 7.351, 5.187], [5.484, 0.704, 9.861], [5.835, 0.018, 8.434], [8.494, 7.646, 11.371], [1.862, 1.843, 8.693], [3.276, 1.653, 5.547], [4.44, 7.835, 8.927], [8.382, 2.208, 9.701], [3.052, 5.0, 8.922], [0.627, 4.412, 10.143], [10.261, 5.808, 9.911], [7.415, 3.332, 12.059], [0.977, 6.771, 9.437], [7.012, 6.582, 7.464], [5.807, 3.451, 12.264], [3.934, 6.487, 6.085], [3.054, 8.5, 9.407], [9.583, 1.3, 7.412], [5.411, 6.386, 5.391], [4.66, 1.943, 6.365], [0.157, 7.94, 5.143], [6.974, 6.236, 5.862], [0.817, 0.244, 12.09], [2.834, 2.656, 9.832], [8.28, 2.178, 11.312], [1.915, 0.639, 7.601], [9.534, 1.0, 5.809], [1.792, 3.168, 7.73], [2.84, 7.321, 5.226], [8.152, 7.243, 8.424], [7.395, 0.229, 8.027], [2.162, 9.77, 5.34], [4.149, 7.168, 7.527], [7.429, 4.682, 5.544], [3.195, 5.057, 6.31], [1.643, 8.293, 5.723], [5.162, 1.955, 12.111], [4.89, 6.754, 10.027], [9.048, 9.944, 5.542], [7.467, 2.858, 7.457], [5.215, 3.972, 13.667], [2.888, 5.114, 11.35], [5.885, 0.65, 11.43], [4.41, 3.12, 7.454], [1.981, 0.748, 5.956], [2.267, 4.21, 10.142], [0.713, 1.516, 9.816], [5.576, 8.947, 8.661], [1.799, 2.666, 12.193], [7.337, 3.072, 5.849], [9.196, 7.953, 7.396], [1.437, 8.235, 7.32], [0.572, 9.208, 11.563], [7.527, 3.006, 18.268], [0.536, 8.806, 18.132], [2.278, 0.449, 21.429], [0.525, 6.848, 21.853], [7.278, 5.168, 16.876], [2.281, 9.696, 19.844], [6.388, 9.616, 15.639], [5.779, 9.703, 19.841], [9.277, 0.45, 21.427], [5.778, 7.176, 20.042], [9.126, 9.73, 17.664], [5.778, 0.453, 21.425], [9.517, 8.823, 11.854], [9.419, 3.457, 15.951], [5.778, 1.926, 20.035], [5.067, 9.997, 14.27], [7.529, 8.29, 20.325], [7.529, 4.408, 21.798], [5.778, 5.702, 21.43], [0.53, 3.035, 20.327], [4.029, 4.407, 21.801], [1.019, 1.413, 14.488], [7.736, 7.073, 16.361], [2.608, 2.426, 14.011], [6.74, 6.308, 14.651], [2.273, 6.278, 17.383], [1.434, 6.686, 14.732], [4.066, 3.052, 18.217], [0.528, 4.405, 21.798], [9.279, 7.171, 20.032], [3.442, 0.646, 14.228], [7.531, 6.85, 21.852], [7.628, 8.27, 18.121], [7.529, 3.04, 20.324], [2.278, 7.168, 20.039], [1.72, 1.21, 17.442], [4.027, 8.288, 20.329], [9.021, 4.314, 17.618], [7.528, 9.658, 21.8], [0.527, 9.655, 21.795], [4.514, 8.161, 14.226], [2.278, 1.918, 20.037], [9.612, 0.731, 16.621], [3.889, 8.344, 18.164], [4.026, 6.848, 21.857], [5.866, 4.566, 15.542], [9.279, 1.922, 20.037], [2.195, 3.437, 15.693], [4.424, 0.303, 17.414], [2.543, 4.208, 17.568], [4.028, 3.039, 20.326], [5.796, 9.296, 17.589], [4.262, 5.166, 16.506], [0.714, 7.37, 16.336], [2.278, 5.699, 21.43], [5.778, 4.454, 19.843], [4.027, 1.598, 21.853], [4.029, 9.657, 21.802], [2.413, 9.973, 17.685], [7.527, 1.6, 21.85], [9.276, 9.699, 19.842], [9.296, 8.44, 16.038], [5.873, 1.904, 17.727], [9.279, 4.448, 19.841], [0.528, 1.597, 21.856], [0.575, 3.546, 18.024], [0.366, 2.148, 16.264], [1.914, 9.132, 15.911], [9.278, 5.701, 21.424], [7.168, 0.322, 17.873], [0.529, 8.285, 20.324], [2.28, 4.447, 19.846], [5.894, 7.192, 13.387], [5.902, 2.638, 15.934], [7.226, 7.534, 12.322], [5.676, 7.366, 16.819], [9.596, 6.176, 17.021], [2.76, 7.168, 13.423], [4.018, 6.829, 17.156], [1.629, 10.021, 14.118], [1.644, 8.538, 12.576]]}, "structure_after_r2SCAN": {"cell_angstrom": [10.5, 10.5, 27.0], "elements": "O O O O Si O O Si O Si O Si O O O O O Si Si O O Si Si Si O Si O O O Si O O O Si Si O O O Si O Si O O Si O Si O O Si O O O O O Si O O O O O O Si O Si Si O O O Si O O Si O O Hf O O O O O Hf O Hf Hf O O O Hf Hf O Hf Hf O O Hf Hf O O O O O O O O O Hf O O Hf Hf O O O O O O O Hf O O O Hf Hf Hf O Hf Hf O O O Hf O O O Hf O O O Hf O Hf O Hf O Al O O O O Mg Al Mg O", "tags": "111010101100111010101010011111110101000001110000000000011001110011110001112212122212112122222111111122121221212212112121112111222212211221112122111111111", "positions_angstrom": [[4.605, 6.516, 12.483], [7.949, 8.006, 9.82], [9.727, 2.246, 11.912], [5.884, 2.443, 5.415], [0.679, 1.776, 11.401], [0.564, 1.267, 5.33], [7.462, 0.752, 11.635], [8.22, 1.629, 8.215], [9.088, 5.88, 8.829], [4.468, 5.713, 11.096], [4.979, 0.571, 7.181], [3.121, 4.092, 7.598], [5.487, 9.888, 12.477], [0.738, 9.258, 9.848], [5.436, 4.431, 10.975], [8.508, 2.124, 5.176], [9.544, 6.381, 11.257], [9.2, 8.319, 5.793], [1.556, 8.206, 8.928], [8.0, 7.351, 5.187], [5.459, 0.585, 9.897], [5.835, 0.018, 8.434], [8.551, 7.704, 11.347], [1.862, 1.843, 8.693], [3.276, 1.653, 5.547], [4.468, 7.85, 8.905], [8.339, 2.193, 9.715], [3.066, 4.938, 8.965], [0.655, 4.427, 10.158], [10.298, 5.82, 9.911], [7.366, 3.268, 12.106], [1.02, 6.782, 9.443], [7.012, 6.582, 7.464], [5.75, 3.4, 12.172], [3.934, 6.487, 6.085], [3.086, 8.512, 9.403], [9.583, 1.3, 7.412], [5.411, 6.386, 5.391], [4.66, 1.943, 6.365], [0.157, 7.94, 5.143], [6.974, 6.236, 5.862], [0.919, 0.277, 11.98], [2.884, 2.583, 9.793], [8.25, 2.132, 11.33], [1.915, 0.639, 7.601], [9.534, 1.0, 5.809], [1.792, 3.168, 7.73], [2.84, 7.321, 5.226], [8.152, 7.243, 8.424], [7.395, 0.229, 8.027], [2.162, 9.77, 5.34], [4.149, 7.168, 7.527], [7.429, 4.682, 5.544], [3.195, 5.057, 6.31], [1.643, 8.293, 5.723], [5.077, 1.932, 11.983], [4.943, 6.755, 9.972], [9.048, 9.944, 5.542], [7.467, 2.858, 7.457], [5.017, 3.851, 13.558], [2.965, 5.087, 11.367], [5.856, 0.569, 11.473], [4.41, 3.12, 7.454], [1.981, 0.748, 5.956], [2.291, 4.131, 10.215], [0.663, 1.579, 9.769], [5.611, 8.931, 8.588], [1.824, 2.77, 12.014], [7.337, 3.072, 5.849], [9.196, 7.953, 7.396], [1.437, 8.235, 7.32], [0.624, 9.247, 11.475], [7.738, 2.844, 17.983], [0.765, 8.645, 17.87], [2.51, 0.284, 21.16], [0.758, 6.683, 21.585], [7.511, 5.014, 16.56], [2.514, 9.531, 19.576], [6.791, 9.036, 15.395], [6.011, 9.538, 19.573], [9.509, 0.286, 21.158], [6.011, 7.011, 19.774], [9.34, 9.567, 17.384], [6.01, 0.288, 21.157], [9.577, 8.888, 11.803], [9.666, 3.293, 15.703], [6.01, 1.761, 19.767], [5.192, 9.93, 14.491], [7.761, 8.125, 20.056], [7.761, 4.243, 21.53], [6.01, 5.538, 21.161], [0.762, 2.871, 20.058], [4.262, 4.242, 21.533], [1.244, 1.434, 14.233], [7.901, 6.972, 16.052], [2.892, 2.446, 13.749], [6.776, 6.161, 14.422], [2.463, 6.14, 17.109], [1.527, 6.443, 14.454], [4.32, 2.804, 17.94], [0.76, 4.241, 21.53], [9.511, 7.006, 19.764], [3.623, 0.651, 14.045], [7.764, 6.685, 21.583], [7.874, 8.079, 17.88], [7.761, 2.875, 20.056], [2.51, 7.004, 19.77], [2.069, 1.041, 17.156], [4.259, 8.123, 20.06], [9.244, 4.183, 17.329], [7.761, 9.493, 21.531], [0.759, 9.49, 21.527], [4.53, 8.127, 14.282], [2.51, 1.754, 19.769], [9.926, 0.581, 16.433], [4.076, 8.238, 17.892], [4.258, 6.684, 21.588], [6.027, 4.443, 15.338], [9.512, 1.757, 19.769], [2.466, 3.332, 15.49], [4.778, -0.021, 16.604], [2.784, 4.04, 17.345], [4.26, 2.874, 20.058], [6.045, 9.044, 17.376], [4.483, 4.987, 16.398], [0.873, 7.181, 16.04], [2.51, 5.534, 21.162], [6.01, 4.289, 19.575], [4.26, 1.434, 21.584], [4.262, 9.492, 21.534], [2.535, 9.739, 17.373], [7.759, 1.435, 21.582], [9.508, 9.534, 19.573], [9.517, 8.301, 15.779], [6.149, 1.757, 17.413], [9.511, 4.283, 19.572], [0.76, 1.432, 21.588], [0.811, 3.377, 17.783], [0.644, 2.022, 16.023], [2.039, 8.976, 15.596], [9.51, 5.537, 21.156], [7.381, 0.127, 17.553], [0.761, 8.12, 20.056], [2.513, 4.283, 19.577], [5.944, 7.274, 13.334], [6.198, 2.487, 15.627], [7.299, 7.628, 12.312], [5.879, 7.099, 16.737], [9.792, 6.027, 16.732], [2.833, 7.172, 13.281], [4.186, 6.678, 16.921], [1.838, 10.063, 13.891], [1.725, 8.552, 12.436]]}, "run_times": ["melt and quench of 2 cells with the learned potential PET-MAD, 64 runs (153 atoms): 1,910 to 5,342 s each on 4 vCPUs (AMD EPYC, Intel Xeon).", "r²SCAN relaxation, 128 runs (153 atoms): 105 to 599 s each on 16 vCPUs (AMD EPYC, Intel Xeon).", "HSE06 single point, 3 runs (153 atoms): 315 to 392 s each on 16 vCPUs (AMD EPYC)."]}